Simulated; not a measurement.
{"formula": "YZrO3", "space_group": "C2", "property": "large polarons", "method": {"name": "r²SCAN, by Fröhlich's model and Feynman's solution of it, from the band masses, the Born charges and the vibrations at Γ", "program": "dft", "known_error": "In our tests on six simple semiconductors and halides, the electrons' coupling lay within 20% of the value that follows from measurements in five (listed by Devreese, arXiv:cond-mat/0004497) and was half of it in CuCl (whose measured phonon we took from memory), and holes, edges of d or f bands and compounds of Pb, Bi or Po weren't tested."}, "notes": ["Masses are in electron masses, at the polar phonons' energy from each band edge, and α is the Fröhlich coupling. The model leaves out short-range forces, which can trap a carrier whatever its α.", "Here k is in the reciprocal vectors of the cell that is given."], "caution": "Some of these results are doubtful; see the notes after them.", "structure": {"cell": {"a": 14.656, "b": 10.292, "c": 10.336, "beta": 134.8}, "sites": [["Y", "2a", 0, 0, 0], ["Y", "2a", 0, 0.4982, 0], ["Y", "4c", 0.0213, 0.2134, 0.7583], ["Y", "4c", 0.0207, 0.7142, 0.2826], ["Y", "4c", 0.2316, 0.9823, 0.461], ["Zr", "2b", 0, 0.4646, 0.5], ["Zr", "2b", 0, 0.968, 0.5], ["Zr", "4c", 0.2286, 0.4822, 0.9979], ["Zr", "4c", 0.2363, 0.7163, 0.7608], ["Zr", "4c", 0.2386, 0.215, 0.7173], ["O", "4c", 0.1135, 0.8464, 0.2172], ["O", "4c", 0.1161, 0.3515, 0.0067], ["O", "4c", 0.1187, 0.338, 0.4819], ["O", "4c", 0.1232, 0.1407, 0.2397], ["O", "4c", 0.1254, 0.5916, 0.5353], ["O", "4c", 0.1281, 0.6257, 0.9997], ["O", "4c", 0.1304, 0.086, 0.7255], ["O", "4c", 0.1304, 0.8399, 0.786], ["O", "4c", 0.1444, 0.5833, 0.2758], ["O", "4c", 0.1478, 0.8501, 0.5417], ["O", "4c", 0.1502, 0.0765, 0.0107], ["O", "4c", 0.1603, 0.3518, 0.7804]], "relaxed_in": "r²SCAN", "starting_structure": "a calculated one from the Alexandria database"}, "values": {"electron_frohlich_coupling": null, "electron_polaron_binding_meV": null, "electron_polaron_mass_m_e": null, "hole_frohlich_coupling": 5.23, "hole_polaron_binding_meV": null, "hole_polaron_mass_m_e": null, "mean_longitudinal_polar_phonon_meV": 60}, "ground_state": {"method": "r²SCAN", "program": "dft", "energy_above_hull_meV_per_atom": 87, "magnetic_order": "none"}, "notes_on_the_results": {"notes": ["ε∞ is 6.65 and ε₀ is 23.2, and 1/ε∞ − 1/ε₀, as a mean over directions, is 0.107. The longitudinal polar modes that screen most lie between 38 and 77 meV.", "Electrons, at the zone-boundary point k = (1, 0, 0): the conductivity mass is 2.7, and α uses ⟨√m⟩² = 2.7. Summed over the polar modes, α is 2.73, and with a mean phonon of 60 meV the length √(ħ/2mω) is 4.8 Å. The polaron is bound by 171 meV, and its mass is 4.8. So heavy a carrier, with so short a length, may really be a small polaron, which this model doesn't describe. None of these numbers for the electrons counts as a value, since in r²SCAN another valley at Γ, or a flat stretch of the band, lies within 0.05 eV of their edge, and the model leaves that out.", "Holes, at the zone-boundary point k = (1, 0, −0.5): the conductivity mass is 8.3, and α uses ⟨√m⟩² = 9.7. Summed over the polar modes, α is 5.23, and with a mean phonon of 60 meV the length √(ħ/2mω) is 2.6 Å. The polaron is bound by 337 meV, and its mass is 55. With the band's anisotropy, the coupling is taken to add to the polaron's mass as α = 5.97 would in a round band. By direction and band, the masses run from about 4.2 to 19 or more, so one mass stands for them only roughly. The polaron's binding and mass count as no value, and α is rough, since the length is too short for a model that treats the crystal as a continuum.", "With so narrow a calculated gap, ε∞ and a light band's mass can be far off, and the polarons' values with them.", "The remaining notes are on the crystal's structure and ground state.", "Learned potentials relaxed some other structures of this formula and put them higher, and DFT didn't calculate them, so one may still be lower.", "At its size, the gap in r²SCAN is typically 20 to 40% too narrow, by our tests, and can be under half the real one."]}, "run_times": {"this_property": ["r²SCAN DFPT Γ-point phonons, permittivity and Born charges with their ground state (40 atoms, 72 k-points, further k-points of its own for the field's response): 15 min on 16 vCPUs (AMD EPYC).", "r²SCAN single point with band energies, 4 runs (40 atoms, 45 k-points): from 21 s (bands at 20 k-points) to 1.7 min (bands at 105 k-points) on 16 vCPUs (AMD EPYC), summing to 4.3 min.", "Together these used 5.0 vCPU-hours."]}}